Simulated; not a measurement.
{"formula": "Re2SbO6", "space_group": "C2/c", "property": "Seebeck coefficient against doping and temperature", "of": {"carriers": "holes"}, "method": {"name": "Boltzmann equation at a constant relaxation time, on HSE06's bands with spin–orbit coupling, as our own script fitted them to its levels and r²SCAN's", "program": "The DFT code and BoltzTraP2 26.3.1", "known_error": "In our tests on five undoped semimetals at 300 K, it had the wrong sign in two, and missed the measured coefficients by 8 to 79 μV/K, while it gave another, Fe₂VAl, a false gap of about 1 eV. In later tests with the DFT code on ScAs and WSi₂, whose bands overlap by over 1 eV, it had the right signs, and missed their small coefficients by up to 7 μV/K. Our only test on a doped crystal whose bands overlap by over 0.1 eV in r²SCAN was Cu₃SbSe₄, which is really a semiconductor, and there it missed measured coefficients by up to 370 μV/K. Our checks add no k-points between the lines that a note describes, so a value can occasionally be off by several times what they show, above all where many bands cross near an edge, as in a supercell."}, "notes": ["Each mass is that of one parabolic band with as many holes and the same conductivity or Seebeck coefficient. Those are of the holes alone, and count the undoped crystal's own among them.", "While one sign of carrier conducts, the coefficient depends on how the relaxation time changes with energy, and not on its length. The second set of values has scattering in proportion to the density of states, which in doped crystals missed measurements by more, nearly always falling short, and sometimes had the wrong sign. Among undoped semimetals it had the measured sign in CoSi, NbP, NbAs, TaAs and ScAs, but on r²SCAN's bands not in Fe₂VAl.", "Doping only moves the Fermi level in the static crystal's bands, which is crude at 10²¹ per cm³. Phonon drag and polarons are left out, and whether the crystal can be so doped or so heated isn't calculated."], "caution": "Some of these results are doubtful; see the notes after them.", "structure": {"cell": {"a": 16.066, "b": 4.941, "c": 5.485, "beta": 91.81}, "sites": [["Re", "8f", 0.1816, 0.2331, 0.3905], ["Sb", "4e", 0, 0.696, 0.25], ["O", "8f", 0.0693, 0.4114, 0.4254], ["O", "8f", 0.141, 0.0292, 0.1133], ["O", "8f", 0.2152, 0.4763, 0.6721]], "relaxed_in": "r²SCAN", "starting_structure": "a calculated one from the Materials Project"}, "values": {"net_doping_per_cm3": [1e+18, 1e+19, 1e+20, 1e+21], "seebeck_coefficient_microvolt_per_K": {"300 K": [-5, -5, -5, -3], "600 K": [-6, -6, -6, -8], "900 K": [-4, -4, -5, -8]}, "seebeck_coefficient_with_scattering_by_density_of_states_microvolt_per_K": {"300 K": [4, 4, 5, 11], "600 K": [17, 17, 18, 29], "900 K": [35, 35, 36, 43]}, "seebeck_coefficient_by_axis_microvolt_per_K": {"best conducting": {"300 K": [0, 0, 0, -2], "600 K": [1, 1, 0, -7], "900 K": [3, 3, 2, -8]}, "second": {"300 K": [-12, -12, -12, -6], "600 K": [-15, -15, -14, -9], "900 K": [-12, -12, -12, -11]}, "third": {"300 K": [4, 4, 5, 13], "600 K": [13, 13, 14, 20], "900 K": [19, 19, 19, 23]}}, "conductivity_over_relaxation_time_1e18_per_ohm_m_s": {"300 K": [110, 110, 110, 110], "600 K": [110, 110, 110, 110], "900 K": [110, 110, 110, 110]}, "conductivity_over_relaxation_time_by_axis_1e18_per_ohm_m_s": {"best conducting": {"300 K": [180, 180, 180, 180], "600 K": [180, 180, 180, 170], "900 K": [170, 170, 170, 170]}, "second": {"300 K": [150, 150, 150, 140], "600 K": [160, 160, 160, 150], "900 K": [160, 160, 160, 150]}, "third": {"300 K": [7.0, 7.0, 7.0, 7.5], "600 K": [7.4, 7.4, 7.5, 7.9], "900 K": [7.7, 7.7, 7.8, 8.2]}}, "undoped_seebeck_coefficient_microvolt_per_K": {"300 K": -5, "600 K": -6, "900 K": -4}, "undoped_seebeck_coefficient_with_scattering_by_density_of_states_microvolt_per_K": {"300 K": 4, "600 K": 17, "900 K": 35}, "undoped_seebeck_coefficient_by_axis_microvolt_per_K": {"best conducting": {"300 K": 0, "600 K": 1, "900 K": 3}, "second": {"300 K": -12, "600 K": -15, "900 K": -12}, "third": {"300 K": 4, "600 K": 13, "900 K": 19}}, "undoped_conductivity_over_relaxation_time_1e18_per_ohm_m_s": {"300 K": 110, "600 K": 110, "900 K": 110}, "undoped_conductivity_over_relaxation_time_by_axis_1e18_per_ohm_m_s": {"best conducting": {"300 K": 180, "600 K": 180, "900 K": 170}, "second": {"300 K": 150, "600 K": 160, "900 K": 160}, "third": {"300 K": 7.0, "600 K": 7.4, "900 K": 7.7}}, "undoped_carriers_of_each_sign_per_cm3": {"300 K": 2e+21, "600 K": 2.1e+21, "900 K": 2.1e+21}, "fermi_level_below_the_valence_band_top_eV": {"300 K": [0.29, 0.29, 0.29, 0.34], "600 K": [0.29, 0.29, 0.3, 0.35], "900 K": [0.3, 0.3, 0.3, 0.36]}, "conductivity_mass_in_electron_masses": {"300 K": [1.2, 1.2, 1.2, 1.1], "600 K": [1.1, 1.1, 1.1, 1.1], "900 K": [1.1, 1.1, 1.1, 1.1]}, "seebeck_mass_in_electron_masses": {"300 K": [1.5, 1.5, 1.6, 1.7], "600 K": [1.4, 1.4, 1.4, 1.4], "900 K": [1.3, 1.3, 1.3, 1.2]}, "overlap_of_these_bands_eV": 0.52}, "ground_state": {"method": "r²SCAN", "program": "dft", "energy_above_hull_meV_per_atom": 0, "magnetic_order": "none"}, "notes_on_the_results": {"notes": ["The bands are r²SCAN's, corrected by a fit to HSE06's own levels at 51 k-points. Near the edges the fit misses a point that is left out of it by about 15 meV, on average.", "The bands have an overlap of 0.52 eV. A narrow gap or an overlap can change much with the method, and these results with it. HSE06 was made self-consistent on a thin k-mesh, which can widen a narrow gap by about 0.05 eV.", "Within 0.3 eV of their top, the valence bands have maxima at a point near k = (0.58, 0.49, 0.31) (4 valleys) and at a point near k = (0, 0.52, 0.5) (2 valleys). Here k is in the reciprocal axes of the conventional cell. Valleys with a barrier of under 15 meV between them count as one. Where two bands cross, the interpolation can make the crossing look like a valley.", "The sums count the calculated bands' states within 1.2 eV of the band edges, with BoltzTraP2's limit on the Fermi function's argument (fd._FD_XMAX) set to 60. For the second set, our script finds the mean squared velocity at each energy in bins of 0.005 meV, on up to eight randomly shifted k-meshes.", "BoltzTraP2 interpolated the bands from 2,676 k-points that symmetry leaves distinct, and misses further points near the edges by about 2 meV. The crystal's lattice planes lie up to 8.0 Å apart, so each k-point near a band edge was put on a line of 16 across the zone, at right angles to those planes. As a check, the sums were repeated with lines of half as many, and with a Fourier series that is smoother from one line to the next, and on a coarser mesh of the interpolated bands, each time with other random shifts. That changes the given tables of Seebeck coefficients and conductivities by 3% or less, with a coefficient's size taken as at least 86 μV/K and at most 500.", "If the real crystal has a gap, even HSE06 may leave it too narrow or closed, since the structure was relaxed without one, which can move the bonds that set it.", "The undoped crystal's own electrons and holes change the coefficient by 10 μV/K or more up to 10²¹ per cm³ at 300 K, up to 10²¹ at 600 K and up to 10²¹ at 900 K, and the second set's often at heavier doping and lower temperature too. Those values, of which some even have their sign reversed, hang on the overlap, and on giving electrons and holes the same relaxation time.", "The undoped values hang on the overlap, and the coefficient above all on the assumption that electrons and holes have the same relaxation time. At 300, 600 and 900 K the two sets disagree even in its sign, so the bands alone don't settle it.", "The values without an axis are for grains of all orientations side by side. In so low a symmetry the axes are the conductivity's principal ones, which are found anew at each doping and temperature. It can conduct under 5% as well along the third as it does at best, so the coefficient there is of little use, and a few carriers of the other sign can set it.", "No doping that was calculated gives the coefficient the carriers' own sign, so they have no power factor."]}, "run_times": {"this_property": ["r²SCAN+SOC single point with band energies, 13 runs (18 atoms, 240 k-points): from 28 s (bands at 9 k-points) to 61 s (bands at 89 k-points) on 16 vCPUs (AMD EPYC), summing to 9.8 min.", "Gaussian-process model of a hybrid's correction to the bands, 4 runs: 1 to 2 s each on 4 vCPUs (AMD EPYC), summing to 7 s.", "HSE06+SOC single point with band energies, 4 runs (18 atoms, 25 k-points, light settings): from 1.8 min to 2.3 min (both of those: bands at 9 k-points) on 16 vCPUs (AMD EPYC), summing to 8.2 min.", "r²SCAN+SOC single point with band energies, 22 runs (18 atoms, 240 k-points): from 43 s (bands at 93 k-points) to 3.9 min (bands at 92 k-points) on 16 vCPUs (Intel Xeon), summing to 47 min.", "BoltzTraP2, band interpolation and Boltzmann transport, 3 runs (18 atoms, 8 bands): from 1.7 min (1,452 irreducible k-points) to 3.7 min (2,676 irreducible k-points) on 16 vCPUs (AMD EPYC), summing to 8.6 min.", "BoltzTraP2, band interpolation and Boltzmann transport (18 atoms, 8 bands, 2,676 irreducible k-points): 1.9 min on 4 vCPUs (AMD EPYC).", "BoltzTraP2, band interpolation and search for valleys (18 atoms, 8 bands, 653 irreducible k-points): 36 s on 4 vCPUs (AMD EPYC).", "Together these used 20 vCPU-hours."]}}